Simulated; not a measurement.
{"formula": "Cu2Zn", "space_group": "I4_1/amd", "property": "electric field gradients and quadrupole couplings", "method": {"name": "r²SCAN", "program": "dft", "known_error": "In our tests on 74 crystals, 83 quadrupole couplings of various elements lay typically 10% from the measured ones, and within 25% four times in five, though small ones can be far off."}, "notes": ["The gradients are for atoms at rest. Vzz is the tensor's principal value of largest size. A coupling is the size of eQVzz/h, for the isotope's tabulated quadrupole moment Q (Stone, IAEA, INDC(NDS)-0833, 2021). A site's number counts its element's sites in the structure's order."], "caution": "Some of these results are doubtful; see the notes after them.", "structure": {"origin_choice": 2, "cell": {"a": 3.636, "c": 21.963}, "sites": [["Cu", "8e", 0, 0.25, 0.1255], ["Cu", "8e", 0, 0.25, 0.2922], ["Zn", "8e", 0, 0.25, 0.7934]], "relaxed_in": "r²SCAN", "starting_structure": "a calculated one from the Alexandria database"}, "values": {"sites": {"Cu1": {"Vzz_1e21_V_per_m2": -1.76, "asymmetry": 0.0, "Vzz_axis": "at right angles to c", "isotope": "63Cu", "quadrupole_coupling_size_MHz": 9.35, "highest_NQR_line_MHz": 4.68}, "Cu2": {"Vzz_1e21_V_per_m2": -1.36, "asymmetry": 1.0, "isotope": "63Cu", "quadrupole_coupling_size_MHz": 7.24, "highest_NQR_line_MHz": 4.17}, "Zn": {"Vzz_1e21_V_per_m2": -0.89, "asymmetry": 0.12, "isotope": "67Zn", "quadrupole_coupling_size_MHz": 2.62, "highest_NQR_line_MHz": 0.785}}}, "ground_state": {"method": "r²SCAN", "program": "dft", "energy_above_hull_meV_per_atom": 3, "magnetic_order": "none"}, "notes_on_the_results": {"notes": ["By Löwdin's projections, Cu1's d orbitals hold 9.81 electrons, and dxy + dx²−y² − (dxz + dyz)/2 − dz² is 0.00, with z along the axis of Vzz; Cu2's d orbitals hold 9.82 electrons, and dxy + dx²−y² − (dxz + dyz)/2 − dz² is 0.00, with z along the axis of Vzz. These counts move charge from anions to cations, so they compare only between sites with like neighbours, and to about 0.03 electron. A positive imbalance makes Vzz more positive, but uneven p orbitals, which aren't counted, often outweigh it.", "At Zn, a coarser mesh of k-points may change the gradient by up to a quarter, or by 0.04 × 10²¹ V/m² where it is small.", "Where the asymmetry is near 1, Vzz's sign and axis say little."]}, "run_times": {"this_property": ["r²SCAN single point with electric field gradients (12 atoms, 1,323 k-points): 16 s on 16 vCPUs (Intel Xeon).", "r²SCAN single point with electric field gradients (12 atoms, 675 k-points): 26 s on 4 vCPUs (Intel Xeon).", "r²SCAN single point (12 atoms, 675 k-points): 42 s on 4 vCPUs (Intel Xeon).", "Together these used 8.8 vCPU-minutes."]}}